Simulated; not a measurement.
{"series": "The cleavage of MAX-phase crystals on (1 1 -2 0)", "what_changes": "the crystal", "about": "These values are gathered from the members' own records, and the series may have further members that aren't given here. A pair of members is compared in the methods that have both. The methods disagree on it if two put it in opposite orders, each by more than any stated margin, and it's otherwise too close to tell if one is within that margin. Signs are counted likewise. A percentage is null where the mean size is within the margin. Agreement between methods doesn't show that they're right.", "quantities": [{"quantity": "the lowest relaxed work of separation, in J/m²", "methods_and_checks": ["The work of separation is the energy to part the crystal at a cut, per unit area, and so is the sum of the two new faces' energies. The rigid one moves the two sides apart with no atom relaxed, and the traction is its slope with the opening. r²SCAN relaxed a member in VASP 6.6.1 (a patched build), and any other functional is a single point on its structures, strained to its own lattice but for HSE06 and r²SCAN+rVV10. The main method missed its check against published measurements, most of them taken from abstracts or at second hand: Griffith's toughness was off by 64% (1.3 MPa√m) at the median of 12 measured planes of metallic crystals, and too low in 9, as plastic flow adds to the real one, and the order was right in 60% of the pairs whose measurements differ by over 30%. The plane of lowest toughness was one that is seen to cleave most readily in 36 of 47 crystals."], "members": [{"member": "Ti2AlC", "note": "No wider cell was searched. The clean slab's relaxation reaches its held middle, whose bonds changed by up to 5.6% and whose forces reach 0.2 eV/Å. So a thicker slab may give a lower work. r²SCAN gave the host's atoms at the faces moments of up to 0.47 μB, though the crystal isn't a magnet. It tends to overstate metals' magnetism.", "r2SCAN": 5.01, "PBEsol": 5.34, "RPBE": 4.43, "r2SCAN+rVV10": 5.44}, {"member": "V2AlC", "note": "No wider cell was searched. From either of two starts, a single point for PBEsol's value kept under half the moments of the state that it repeats, so it may be another magnetic state's. From either of two starts, a single point for RPBE's value kept under half the moments of the state that it repeats, so it may be another magnetic state's. r²SCAN gave the host's atoms at the faces moments of up to 1.32 μB, though the crystal isn't a magnet. It tends to overstate metals' magnetism.", "r2SCAN": 5.88, "PBEsol": 6.38, "RPBE": 5.22, "r2SCAN+rVV10": 6.4}], "agreement": {"margin": 0.03, "all methods": {"on_each_member's_sign": {"agree": 2, "disagree": 0}, "on_each_pair's_order": {"agree": 1, "disagree": 0}}, "PBEsol against r2SCAN": {"on_each_member's_sign": {"agree": 2, "disagree": 0}, "on_each_pair's_order": {"agree": 1, "disagree": 0}, "mean_difference": 0.415, "mean_absolute_difference_as_percent_of_the_mean_size": 7.6, "mean_absolute_difference_in_changes_between_members_as_percent_of_their_mean_size": 19.5}, "RPBE against r2SCAN": {"on_each_member's_sign": {"agree": 2, "disagree": 0}, "on_each_pair's_order": {"agree": 1, "disagree": 0}, "mean_difference": -0.62, "mean_absolute_difference_as_percent_of_the_mean_size": 11.4, "mean_absolute_difference_in_changes_between_members_as_percent_of_their_mean_size": 9.2}, "r2SCAN+rVV10 against r2SCAN": {"on_each_member's_sign": {"agree": 2, "disagree": 0}, "on_each_pair's_order": {"agree": 1, "disagree": 0}, "mean_difference": 0.475, "mean_absolute_difference_as_percent_of_the_mean_size": 8.7, "mean_absolute_difference_in_changes_between_members_as_percent_of_their_mean_size": 10.3}}}, {"quantity": "the rigid work of separation, in J/m²", "methods_and_checks": ["The work of separation is the energy to part the crystal at a cut, per unit area, and so is the sum of the two new faces' energies. The rigid one moves the two sides apart with no atom relaxed, and the traction is its slope with the opening. r²SCAN relaxed a member in VASP 6.6.1 (a patched build), and any other functional is a single point on its structures, strained to its own lattice but for HSE06 and r²SCAN+rVV10. The main method missed its check against published measurements, most of them taken from abstracts or at second hand: Griffith's toughness was off by 64% (1.3 MPa√m) at the median of 12 measured planes of metallic crystals, and too low in 9, as plastic flow adds to the real one, and the order was right in 60% of the pairs whose measurements differ by over 30%. The plane of lowest toughness was one that is seen to cleave most readily in 36 of 47 crystals."], "members": [{"member": "Ti2AlC", "note": "No wider cell was searched. The clean slab's relaxation reaches its held middle, whose bonds changed by up to 5.6% and whose forces reach 0.2 eV/Å. So a thicker slab may give a lower work. r²SCAN gave the host's atoms at the faces moments of up to 0.47 μB, though the crystal isn't a magnet. It tends to overstate metals' magnetism.", "r2SCAN": 5.47, "PBEsol": 5.74, "RPBE": 4.82, "r2SCAN+rVV10": 5.89}, {"member": "V2AlC", "note": "No wider cell was searched. From either of two starts, a single point for PBEsol's value kept under half the moments of the state that it repeats, so it may be another magnetic state's. From either of two starts, a single point for RPBE's value kept under half the moments of the state that it repeats, so it may be another magnetic state's. r²SCAN gave the host's atoms at the faces moments of up to 1.32 μB, though the crystal isn't a magnet. It tends to overstate metals' magnetism.", "r2SCAN": 6.12, "PBEsol": 6.67, "RPBE": 5.52, "r2SCAN+rVV10": 6.63}], "agreement": {"margin": 0.03, "all methods": {"on_each_member's_sign": {"agree": 2, "disagree": 0}, "on_each_pair's_order": {"agree": 1, "disagree": 0}}, "PBEsol against r2SCAN": {"on_each_member's_sign": {"agree": 2, "disagree": 0}, "on_each_pair's_order": {"agree": 1, "disagree": 0}, "mean_difference": 0.41, "mean_absolute_difference_as_percent_of_the_mean_size": 7.1, "mean_absolute_difference_in_changes_between_members_as_percent_of_their_mean_size": 43.1}, "RPBE against r2SCAN": {"on_each_member's_sign": {"agree": 2, "disagree": 0}, "on_each_pair's_order": {"agree": 1, "disagree": 0}, "mean_difference": -0.625, "mean_absolute_difference_as_percent_of_the_mean_size": 10.8, "mean_absolute_difference_in_changes_between_members_as_percent_of_their_mean_size": 7.7}, "r2SCAN+rVV10 against r2SCAN": {"on_each_member's_sign": {"agree": 2, "disagree": 0}, "on_each_pair's_order": {"agree": 1, "disagree": 0}, "mean_difference": 0.465, "mean_absolute_difference_as_percent_of_the_mean_size": 8.0, "mean_absolute_difference_in_changes_between_members_as_percent_of_their_mean_size": 13.8}}}, {"quantity": "the peak of the rigid traction, in GPa", "methods_and_checks": ["The work of separation is the energy to part the crystal at a cut, per unit area, and so is the sum of the two new faces' energies. The rigid one moves the two sides apart with no atom relaxed, and the traction is its slope with the opening. r²SCAN relaxed a member in VASP 6.6.1 (a patched build), and any other functional is a single point on its structures, strained to its own lattice but for HSE06 and r²SCAN+rVV10. The main method missed its check against published measurements, most of them taken from abstracts or at second hand: Griffith's toughness was off by 64% (1.3 MPa√m) at the median of 12 measured planes of metallic crystals, and too low in 9, as plastic flow adds to the real one, and the order was right in 60% of the pairs whose measurements differ by over 30%. The plane of lowest toughness was one that is seen to cleave most readily in 36 of 47 crystals."], "members": [{"member": "Ti2AlC", "note": "No wider cell was searched. The clean slab's relaxation reaches its held middle, whose bonds changed by up to 5.6% and whose forces reach 0.2 eV/Å. So a thicker slab may give a lower work. r²SCAN gave the host's atoms at the faces moments of up to 0.47 μB, though the crystal isn't a magnet. It tends to overstate metals' magnetism.", "r2SCAN": 35.7, "PBEsol": 36.4, "RPBE": 31.8, "r2SCAN+rVV10": 36.6}, {"member": "V2AlC", "note": "No wider cell was searched. From either of two starts, a single point for PBEsol's value kept under half the moments of the state that it repeats, so it may be another magnetic state's. From either of two starts, a single point for RPBE's value kept under half the moments of the state that it repeats, so it may be another magnetic state's. r²SCAN gave the host's atoms at the faces moments of up to 1.32 μB, though the crystal isn't a magnet. It tends to overstate metals' magnetism.", "r2SCAN": 42.7, "PBEsol": 44.1, "RPBE": 38.2, "r2SCAN+rVV10": 43.9}], "agreement": {"margin": 0.3, "all methods": {"on_each_member's_sign": {"agree": 2, "disagree": 0}, "on_each_pair's_order": {"agree": 1, "disagree": 0}}, "PBEsol against r2SCAN": {"on_each_member's_sign": {"agree": 2, "disagree": 0}, "on_each_pair's_order": {"agree": 1, "disagree": 0}, "mean_difference": 1.05, "mean_absolute_difference_as_percent_of_the_mean_size": 2.7, "mean_absolute_difference_in_changes_between_members_as_percent_of_their_mean_size": 10.0}, "RPBE against r2SCAN": {"on_each_member's_sign": {"agree": 2, "disagree": 0}, "on_each_pair's_order": {"agree": 1, "disagree": 0}, "mean_difference": -4.2, "mean_absolute_difference_as_percent_of_the_mean_size": 10.7, "mean_absolute_difference_in_changes_between_members_as_percent_of_their_mean_size": 8.6}, "r2SCAN+rVV10 against r2SCAN": {"on_each_member's_sign": {"agree": 2, "disagree": 0}, "on_each_pair's_order": {"agree": 1, "disagree": 0}, "mean_difference": 1.05, "mean_absolute_difference_as_percent_of_the_mean_size": 2.7, "mean_absolute_difference_in_changes_between_members_as_percent_of_their_mean_size": 4.3}}}, {"quantity": "Griffith's toughness at its least, in MPa√m", "methods_and_checks": ["The work of separation is the energy to part the crystal at a cut, per unit area, and so is the sum of the two new faces' energies. The rigid one moves the two sides apart with no atom relaxed, and the traction is its slope with the opening. r²SCAN relaxed a member in VASP 6.6.1 (a patched build), and any other functional is a single point on its structures, strained to its own lattice but for HSE06 and r²SCAN+rVV10. The main method missed its check against published measurements, most of them taken from abstracts or at second hand: Griffith's toughness was off by 64% (1.3 MPa√m) at the median of 12 measured planes of metallic crystals, and too low in 9, as plastic flow adds to the real one, and the order was right in 60% of the pairs whose measurements differ by over 30%. The plane of lowest toughness was one that is seen to cleave most readily in 36 of 47 crystals."], "members": [{"member": "Ti2AlC", "note": "No wider cell was searched. The clean slab's relaxation reaches its held middle, whose bonds changed by up to 5.6% and whose forces reach 0.2 eV/Å. So a thicker slab may give a lower work. r²SCAN gave the host's atoms at the faces moments of up to 0.47 μB, though the crystal isn't a magnet. It tends to overstate metals' magnetism.", "r2SCAN": 1.23}, {"member": "V2AlC", "note": "No wider cell was searched. From either of two starts, a single point for PBEsol's value kept under half the moments of the state that it repeats, so it may be another magnetic state's. From either of two starts, a single point for RPBE's value kept under half the moments of the state that it repeats, so it may be another magnetic state's. r²SCAN gave the host's atoms at the faces moments of up to 1.32 μB, though the crystal isn't a magnet. It tends to overstate metals' magnetism.", "r2SCAN": 1.4}]}]}